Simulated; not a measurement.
{"formula": "Sc4RhPdCu2", "space_group": "R-3m", "property": "Bader charges", "method": {"name": "r²SCAN, with Bader's analysis of the density", "program": "our DFT code", "known_error": "In our tests on over 100 crystals, our DFT code's and VASP's mean charges of an element differed by 0.01 e in the median, and by about 0.3 e at most, in perchlorates, where our DFT code's match a calculation with all the electrons."}, "notes": ["A Bader charge is not an oxidation state: in a salt it's usually smaller, and in an alloy it also counts how the atoms share the space.", "Our own script averages the atoms' charges, and gives any maximum of the density on a bond between two like atoms of a non-metal or metalloid to those atoms.", "Electrons between the atoms, as in an electride, count as an atom's unless the density has a maximum there."], "values": {"mean_charges_e": {"Sc": 1.54, "Rh": -2.05, "Pd": -1.82, "Cu": -1.15}, "mean_basin_volumes_Å3": {"Sc": 11.0, "Rh": 26.5, "Pd": 26.2, "Cu": 20.2}}, "structure": {"cell": {"a": 4.594, "c": 22.513}, "sites": [["Sc", "6c", 0, 0, 0.1232], ["Sc", "6c", 0, 0, 0.3734], ["Rh", "3a", 0, 0, 0], ["Pd", "3b", 0, 0, 0.5], ["Cu", "6c", 0, 0, 0.2509]], "relaxed_in": "r²SCAN", "starting_structure": "a calculated one from the Alexandria database"}, "ground_state": {"method": "r²SCAN", "program": "our DFT code", "energy_above_hull_meV_per_atom": 8, "magnetic_order": "none"}, "run_times": {"this_property": ["Our DFT code, r²SCAN single point with Bader charges (8 atoms, 864 k-points): 23 s on 4 vCPUs (AMD EPYC)."]}}